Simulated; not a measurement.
{"formula": "PrTiGe", "space_group": "P4/nmm", "property": "optical response and colour of a metal", "method": {"name": "r²SCAN", "program": "our DFT code", "known_error": "In our tests on 21 metals, its reflectance near 633 nm missed the measured one by 4 percentage points in the median, but by 19 to 28 in copper, TiN and AuAl₂, and in an earlier test by 38 in VN."}, "notes": ["The spectrum is that of independent particles, without local fields or spin–orbit coupling. The free electrons' damping isn't calculated, but taken as 0.1 eV. The transitions between bands are smeared by 0.1 eV, and their lifetimes, which would smooth peaks and dips, are left out.", "A reflectance is a flat surface's at normal incidence, and the colour is that of its mirror reflection in daylight. They and ε are means over polarisations. The film is free-standing and has that mean ε, and the sunlight is AM1.5G. The sphere is far smaller than the wavelength, and a value for a range is a mean over photon energy.", "These are the figures of the magnetic order that is given, and can change much with that order. The plasma energy and colour can be far off if the moments are false. Its magnetic order, with its orbitals, has less symmetry than the structure, and so adds to any difference between polarisations. Domains, or warmth, would average that part out. The 4f electrons of Pr are held in the core, so every transition from or to them is missing.", "The lowest plasmon is taken as the first energy at which ε₁ rises through zero with an ε₂ under 2, or under 5 if that zero is sharp. The strongest peak of energy loss can lie far higher. Over 8 eV ε₁ often grazes zero, so the plasmon can be many eV wide, and another zero could have counted. Its energy hasn't been tested against measurement.", "The remaining notes are on the crystal's structure and ground state.", "Pr is calculated as trivalent, with its 4f electrons held in the core, so their moment and levels are left out. Its PAW file is pslibrary's, regenerated with an added f projector that was set by agreement with VASP.", "r²SCAN can give a metal moments that are too large, or that the real one lacks, and can choose the wrong order."], "caution": "The crystal's structure or ground state is in some doubt; see the notes after the results.", "values": {"unscreened_plasma_energy_of_free_electrons_eV": 1.64, "polarisation_of_plasmon_and_onset": "along c", "lowest_plasmon_eV": 14.8, "interband_onset_eV": null, "reflectance_percent": {"450 nm": 46, "550 nm": 46, "633 nm": 46, "650 nm": 46}, "permittivity_at_633_nm": {"ε1": 8.1, "ε2": 17}, "interband_ε2": {"0.5 eV": 40, "0.75 eV": 30, "1 eV": 23, "1.25 eV": 18, "1.5 eV": 15, "2 eV": 17, "3 eV": 11, "5 eV": 9.1}, "colour_CIELAB": {"L*": 74, "a*": 0, "b*": 1, "C*": 1}, "sunlight_absorbed_by_an_opaque_piece_percent": 52, "daylight_through_a_10_nm_film_percent": 26, "width_of_hyperbolic_range_eV": null, "absorption_of_a_small_sphere_in_water_um2_per_um3": {"400 to 700 nm": 15, "700 to 1350 nm": 5.7}, "mean_interband_ε2_from_800_to_2500_nm": 24}, "structure": {"origin_choice": 2, "cell": {"a": 4.127, "c": 8.15}, "sites": [["Pr", "2c", 0.25, 0.25, 0.3485], ["Ti", "2a", 0.75, 0.25, 0], ["Ge", "2c", 0.25, 0.25, 0.7816]], "relaxed_in": "r²SCAN", "starting_structure": "a measured one from the Crystallography Open Database"}, "ground_state": {"method": "r²SCAN", "program": "our DFT code", "energy_above_hull_meV_per_atom": 5, "magnetic_order_without_4f_moments": "antiferromagnetic"}, "notes_on_the_results": {"notes": ["The free electrons' plasma energy is 1.64 eV (1.6 across c and 1.7 along c). The plasmon is given for light polarised along c, where the crystal conducts best. That polarisation's ε₁ first rises through zero at 0.19 eV, but with an ε₂ of 73 that is too damped to count as a plasmon. The lowest zero that is sharp, or has little loss, is the plasmon at 14.80 eV.", "For light polarised along c, the ε₂ of the transitions between bands is already over 1 at 0.3 eV, the lowest energy that is looked at, so no onset is given. A clear window, in which it stays under 1 just above the plasmon, is looked for only where the plasmon lies under 5 eV.", "At 633 nm, depending on the polarisation, it reflects 48% across c and 42% along c, a contrast of 7 points by the unrounded values.", "The absorption of a small sphere of it in water has no strong, clear peak between 0.5 and 5 eV, but rises to 55 μm² per μm³ by 5 eV. The sphere's plasmon needs ε₁ near −3.5 and a small ε₂.", "From 3.89 eV to 4.99 eV, ε₁ is negative for one polarisation and positive for another, and that is the widest of several such stretches. But to count as hyperbolic it has to be larger in size than ε₂ in both, and no such range is 0.05 eV wide. Within that stretch it comes nearest at 4.72 eV, where ε is −1.2 + 9.0i across c and 1.8 + 11i along c.", "The order of its spins splits polarisations that the structure makes alike, so its contrast between polarisations and any hyperbolic range may owe something to that order, and aren't given as values.", "The remaining notes are on the crystal's structure and ground state.", "The crystal lies 5 meV per atom above another structure of this formula, one built by analogy in space group I4/mmm.", "In its magnetic order, a distortion shifts atoms by up to 0.06 Å, which is averaged out in the structure that is given."]}, "run_times": {"this_property": ["Our DFT code, r²SCAN single point with independent-particle optics (24 atoms, 180 k-points, 235 empty bands, spin-polarised): 97 min on 16 vCPUs (AMD EPYC)."]}}